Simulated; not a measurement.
{"fragment": "Hdmap", "formula": "C5H13NO", "abbreviations": {"Hdmap": "1-dimethylamino-2-propanol, C5H13NO"}, "face": "θ-CuAl₂(001)", "about": "Part of a network of reactions for the thermal atomic layer deposition of CuAl2 on itself. The slab was cut from the crystal at rev-vdW-DF2's lattice (a = 6.044, c = 4.870 Å), and is 7.1 Å thick, with its lowest 55% of atoms held and Al outermost. In rev-vdW-DF2 it had the lowest surface energy of 29 endings of 9 low-index faces that aren't polar, each in its smallest cell, at chemical potentials midway between those of the film's equilibria with its two neighbouring solids. In rev-vdW-DF2's tests of this slab with Cl, CO and an adatom, a finer k-mesh than the energies' moved an energy of adsorption by up to 0.07 eV (5.8%), a wider cell (where the site was the same) by 0.02 eV (1.8%), and more held layers by 0.10 eV (8.0%), where the percentages are of those energies' mean size. The film is taken to be this form of the crystal, though it may grow in another, or be amorphous.", "method": "Plane-wave PAW DFT. rev-vdW-DF2 made the structures and vibrations, from starts that learned potentials proposed, and r²SCAN+rVV10, optB88-vdW and RPBE are single points on those structures. optB88-vdW is close kin to rev-vdW-DF2, so their agreement shows little, and RPBE has no dispersion, so it binds large fragments too weakly. A star marks what is adsorbed. Each fragment is alone in its cell on a clean face, where a film that grows is crowded and rough. Energies are electronic, with no zero-point energy unless they say so. The slab is Al64Cu24, with its lowest 48 atoms held, in a cell of 1.46 nm² by 25 Å, with a dipole correction. Its k-mesh is 3×3 for structures and 3×3 for energies, which are extrapolated from a Gaussian smearing of 0.2 eV. Each energy had a search for lower electronic states. rev-vdW-DF2's also tested for a magnet, and the other methods have spin only where it found one. Free molecules and solids were relaxed in rev-vdW-DF2 too, in cells and meshes of their own, and each method has one cutoff for them and the slab. Atoms count as bonded within 1.22 times the sum of their covalent radii plus 0.1 Å, and hollows of different stacking aren't told apart. Wavenumbers are with the slab held still, so by the reduced mass the stretch of a bond to one of its atoms is too low, by up to about half where that atom is much the lighter.", "search": "The learned potential PET-MAD relaxed 112 starts, which were made by docking it at random sites. It then tried 96 changes to the lowest. Another learned potential relaxed 144 more starts. DFT relaxed 3 of the proposed structures.", "known_errors": ["Against 9 binding energies of H, O and small molecules on Ru, Rh and Ir, derived from measurements, the mean absolute error was 0.33 eV (29% of the mean size) in rev-vdW-DF2, 0.49 (43%) in r²SCAN+rVV10, 0.33 (29%) in optB88-vdW and 0.29 (25%) in RPBE. In rev-vdW-DF2, all of them were too strong. RPBE's error is mostly that of NH₃ and two alkanes, which it binds too weakly or not at all. In rev-vdW-DF2, 7 differences between them of over 0.2 eV (0.61 on average) were 25% off, and 100% had the right sign. So rev-vdW-DF2 missed our pass mark (0.2 eV and 25%, with differences under 50% off and 85% right in sign). Trends between faces are barely tested. No measured case had a halogen, a precursor or a large ligand, or was on Mo or a compound.", "A random 75 early fragments were searched again, about three times as hard and from another seed. In rev-vdW-DF2 that found a state over 0.1 eV lower (3% of a mean formation energy) in 6 of them, by at most 0.8 eV. The larger ones among them had had about 50 to 65 starts on PET-MAD, where later ones have 112."], "first_starts_that_became_something_else_on_PET-MAD": {"CH3NH(CH3)CH2CH(CH3)O*": 7}, "adsorption_energy_eV": {"reaction": "Hdmap(g) → Hdmap*", "rev-vdW-DF2": -1.26, "r²SCAN+rVV10": -1.4, "optB88-vdW": -1.34, "RPBE": -0.09, "range": "1.31 eV, 128% of their mean size (0.14 eV without RPBE)", "signs": "agree"}, "formation_energy_eV": {"reaction": "5 CH4(g) + H2O(g) + NH3(g) → Hdmap* + 6 H2(g)", "rev-vdW-DF2": 3.25, "r²SCAN+rVV10": 3.68, "optB88-vdW": 3.14, "RPBE": 5.55, "range": "2.41 eV, 62% of their mean size (0.54 eV without RPBE)", "signs": "agree"}, "desorption": {"about": "Whole, by detailed balance with an ideal gas, assuming that every collision sticks with no barrier, on 15 sites a nm². It may react sooner. The adsorbate's atoms vibrate harmonically on a rigid slab, with imaginary modes and those under 50 cm⁻¹ raised to that, which understates the entropy of what is loosely bound.", "°C": [200, 300, 400], "rev-vdW-DF2_zero_point_change_on_adsorbing_eV": 0.04, "free_energy_of_adsorption_at_10_Pa_eV": {"rev-vdW-DF2": [0.19, 0.49, 0.78], "r²SCAN+rVV10": [0.06, 0.35, 0.64], "optB88-vdW": [0.11, 0.41, 0.7]}, "log10_rate_constant_per_s": {"rev-vdW-DF2": [6.0, 8.2, 9.7], "r²SCAN+rVV10": [4.5, 6.9, 8.6], "optB88-vdW": [5.1, 7.4, 9.1], "range": [1.5, 1.3, 1.1]}, "unbound_at_this_structure_or_too_weakly_bound_for_a_rate_in": ["RPBE"]}, "in_rev-vdW-DF2": {"bonded": "O to 1 Al; N to 1 Al", "bonds_to_the_slab_Å": {"O7–Al(s)": [2.03], "N12–Al(s)": [2.28]}, "own_bonds_Å": {"C1–C5": 1.52, "C5–O7": 1.47, "C5–C9": 1.53, "C9–N12": 1.49, "N12–C13": 1.48, "N12–C17": 1.48}, "bader_charge_e": -0.31, "bader_charges_e": {"C1": 0.03, "C5": 0.41, "O7": -1.2, "C9": 0.29, "N12": -1.08, "C13": 0.28, "C17": 0.28}, "work_function_eV": {"clean": 4.06, "with_it": 2.98}, "largest_move_of_a_slab_atom_Å": 0.44, "wavenumbers_cm-1": "56 65 88 118 136 157 179 199 243 273 276 301 343 396 425 455 489 521 655 815 823 903 916 986 1000 1031 1073 1087 1095 1142 1164 1214 1237 1271 1315 1332 1364 1378 1386 1408 1417 1425 1427 1440 1442 1446 1448 2883 2891 2899 2903 2919 2944 2971 2982 2995 3014 3015 3017 3024", "poses_and_their_eV_above_it_on_the_structures_mesh": [["O to 1 Al; N to 1 Al", 0.0], ["O to 1 Al; N to 1 Al", 0.09], ["O to 1 Al; N to 1 Al", 0.13]], "structure_Å": "C1 0.00 0.00 4.07; H2 0.65 0.62 4.71; H3 -0.87 0.61 3.77; H4 -0.36 -0.86 4.66; C5 0.77 -0.47 2.85; H6 1.10 0.40 2.25; O7 -0.12 -1.26 2.00; H8 -0.93 -0.69 1.79; C9 1.97 -1.37 3.19; H10 1.76 -2.39 2.83; H11 2.09 -1.42 4.29; N12 3.26 -0.93 2.60; C13 3.66 0.37 3.20; H14 2.95 1.16 2.92; H15 4.64 0.65 2.81; H16 3.70 0.28 4.30; C17 4.28 -1.94 2.97; H18 5.26 -1.63 2.57; H19 4.35 -2.03 4.06; H20 4.01 -2.91 2.53; Al(s) 0.44 -1.74 0.11; Al(s) 3.30 -0.75 0.33"}, "run_times": ["a search for a fragment's poses with the learned potential PET-MAD (108 atoms): 735 s on 16 vCPUs (Intel Xeon).", "relaxations with a learned potential, and not DFT (108 atoms): 23 s on one shared H100.", "rev-vdW-DF2 relaxation of a slab, 4 runs (88 to 108 atoms): 45 to 291 s each on 16 vCPUs (AMD EPYC).", "rev-vdW-DF2 single point on a slab, with a search for lower electronic states, 3 runs (88 to 108 atoms): 29 to 417 s each on 16 vCPUs (AMD EPYC).", "r²SCAN+rVV10 single point on a slab, with a search for lower electronic states, 2 runs (88 to 108 atoms): 112 to 156 s each on 16 vCPUs (AMD EPYC).", "optB88-vdW single point on a slab, with a search for lower electronic states, 2 runs (88 to 108 atoms): 32 to 99 s each on 16 vCPUs (AMD EPYC).", "RPBE single point on a slab, with a search for lower electronic states, 2 runs (88 to 108 atoms): 34 to 65 s each on 16 vCPUs (AMD EPYC, Intel Xeon).", "rev-vdW-DF2 force constants of an adsorbate by finite differences in the DFT code, 4 runs (108 atoms): 726 to 1,258 s each on 16 vCPUs (AMD EPYC, Intel Xeon)."]}